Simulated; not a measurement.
{"formula": "Na2Sr3ThS6", "space_group": "C2/m", "property": "refractive index and optical absorption", "method": {"name": "r²SCAN+rVV10 by independent particles, moved to HSE06's gap, without excitons, local fields, phonons or spin–orbit coupling", "program": "dft", "known_error": "In our tests on 54 crystals with direct gaps over 1.2 eV, it missed the refractive index measured below the gap by 3% on average, while Abbe numbers were about a quarter too high, and absorption near the edge was often only half the measured."}, "notes": ["The onsets share the error of HSE06's gap. In our tests on 150 semiconductors to which it gave 1 to 4 eV, HSE06 missed the measured gap by 0.3 eV on average, and was up to about 1 eV too narrow in ionic ones.", "Coordinates of k are in the reciprocal axes of the conventional cell.", "The remaining notes are on the crystal's structure and ground state.", "The gap in r²SCAN+rVV10 is typically 20 to 30% too narrow, by our tests."], "values": {"refractive_index_at_long_wavelengths": 2.14, "electronic_permittivity": 4.58, "refractive_index_at_589_nm": 2.23, "refractive_index_at_589_nm_by_polarisation": {"along b": 2.22, "at 7° from a": 2.23, "nearly perpendicular to the ab plane": 2.25}, "birefringence_at_long_wavelengths": 0.026, "birefringence_at_589_nm": 0.031, "abbe_number": 17, "onset_of_direct_absorption_at_1_per_μm_eV": 3.95, "onset_above_band_gap_eV": 0.41, "onset_of_direct_absorption_at_10_per_μm_eV": 4.15, "direct_absorption_at_589_nm_per_μm": 0, "efficiency_of_an_ideal_solar_cell_0.5_μm_thick_by_direct_absorption_percent": 0.1}, "structure": {"cell": {"a": 7.225, "b": 12.5, "c": 7.179, "beta": 109.43}, "sites": [["Na", "4g", 0, 0.1652, 0], ["Sr", "2c", 0, 0, 0.5], ["Sr", "4h", 0, 0.3281, 0.5], ["Th", "2b", 0, 0.5, 0], ["S", "4i", 0.2642, 0, 0.241], ["S", "8j", 0.2392, 0.3409, 0.2399]], "relaxed_in": "r²SCAN+rVV10", "starting_structure": "a calculated one from the Alexandria database"}, "ground_state": {"method": "r²SCAN+rVV10", "program": "dft", "energy_above_hull_meV_per_atom": 14, "magnetic_order": "none"}, "notes_on_the_results": {"notes": ["Every transition is moved up by 0.57 eV, which makes the least direct gap 3.77 eV, as in HSE06. The band gap in HSE06 is 3.54 eV, and without phonons nothing is absorbed between the two.", "The transition across r²SCAN+rVV10's least direct gap, at the zone-boundary point k = (0, 1, 0), is weak: its Kane energy 2|p|²/m is 0.11 eV, as a mean over polarisations. The first transition at that point whose mean Kane energy is 1 eV or more lies 0.21 eV higher.", "The polarisations' onsets lie close together: their spread, from where one reaches 1 per μm to where all do, is 0.05 eV.", "Up to 11 eV, the mean ε₂, smoothed by 0.1 eV, has peaks of 6.6 at 5.4 eV and 6.5 at 7.2 eV."]}, "run_times": {"this_property": ["HSE06 single point with band energies (12 atoms, 3×3×3 k-mesh, bands at 7 k-points): 34 s on 16 vCPUs (Intel Xeon).", "r²SCAN+rVV10 single point with independent-particle optics (12 atoms, 4×4×4 k-mesh, 131 bands, k·p interpolation between the k-points): 2.3 min on 4 vCPUs (Intel Xeon).", "r²SCAN+rVV10 single point with independent-particle optics (12 atoms, 4×4×4 k-mesh, 1 k-point for the optics, 52 empty bands): 71 s on 4 vCPUs (Intel Xeon).", "Together these used 23 vCPU-minutes."]}}